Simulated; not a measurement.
{"conductor": "Ta (bcc)", "boundary": "Σ5 (790)/(11 -3 0)[001] asymmetric tilt boundary", "disorientation_deg": 36.9, "series": ["The resistance of grain boundaries in Ta (bcc): the misorientation of the (310) twin, on other planes through [001]", "The resistance of the Σ5 (790)/(11 -3 0)[001] asymmetric tilt boundary in cubic conductors"], "method": "Landauer transmission at zero bias between two semi-infinite perfect crystals, from plane-wave PAW DFT in our DFT code, in r²SCAN, PBEsol, LAK (the meta-GGA of Lebeda, Aschebrock and Kümmel) and PBEsol+SOC (with spin–orbit coupling), all on one structure. The junction's potential comes from a slab of 178 atoms, with about 15 Å or more of each crystal, k-points that span 38 Å or more, a Gaussian smearing of 0.1 eV and no search for lower electronic states. Each crystal's potential comes from a bulk run of its own. The plane waves fade out smoothly around 330 eV in r²SCAN, 300 eV in PBEsol, 570 eV in LAK and 300 eV in PBEsol+SOC. The conductance per area, G, is averaged over the electrons' energies at 300 K, with the atoms at rest, and is summed over 343 inequivalent k-points in r²SCAN, which the program refined. With G₁ and G₂ the perfect crystals' ballistic conductances, the specific resistance is 1/G − (1/G₁ + 1/G₂)/2, a formula that takes the arriving electrons' directions to be randomised. 1 fΩ m² is 10⁻¹⁵ Ω m². In r²SCAN, PBEsol, LAK and PBEsol+SOC we left out the program's second self-consistent run, at 300 K and on refined k-points.", "structure_found_by": "The clean boundary is flat, ordered and at 0 K. 2,207 trials on interatomic potentials, ranked by the learned potential PET-MAD, proposed its forms. r²SCAN relaxed the best in a periodic bicrystal, whose boundaries are about 16 Å apart, and this is the lowest that ended soundly, or the simplest that ties with it. It was then set between two perfect crystals at r²SCAN's lattice, which were held at the offset of that bicrystal's grains, and r²SCAN relaxed the 22 Å between them again, in a slab with about 7 Å or more of each.", "tests": "On 15 ordered grain boundaries in 11 conductors, 25 Å of each crystal in the slab changed the resistance by at most 0.5%. Relaxing a region about 10 Å thicker around each of those boundaries changed its resistance by at most 2%. As a second code, SIESTA with TBtrans repeated 200 of our smaller ordered boundaries in PBEsol, on the same structures and by the same formula. Of those, 95 had a guest, and 183 were drawn at random. It gave no result on 2 more. Our DFT code's whole resistance differed from SIESTA's by a median 1.3%, and by at most 20%.", "lab_check": "This method missed its lab check. As a share of what measured polycrystals show for each boundary crossed, which is itself uncertain by up to twofold, the median resistance of clean coincidence boundaries was about 90% in Al, 20% in Cu and 20% in Ni. Against less certain measurements it was about 50% in Au and 80% in Mo. Aluminium's coherent twin resisted 9 times as much as in its one measurement, in each of two programs. Earlier studies by this method missed too, as real boundaries in bulk metals resisted more than the calculated ones.", "results": {"r²SCAN": {"specific_resistance_fOhm_m2": 0.792, "conductance_per_fOhm_m2": 0.7325, "perfect_crystal's_ballistic_conductance_per_fOhm_m2": {"lower grain": 1.72, "upper grain": 1.77}, "percent_of_channels_reflected": {"lower grain": 57.5, "upper grain": 58.6}, "percent_that_must_reflect_for_want_of_a_channel_at_the_same_wavevector_of_this_cell": {"lower grain": 2.0, "upper grain": 5.0}, "program's_estimate_of_the_k_sum's_error_in_the_conductance_percent": 0.8}, "PBEsol": {"specific_resistance_fOhm_m2": 0.725, "conductance_per_fOhm_m2": 0.7789, "perfect_crystal's_ballistic_conductance_per_fOhm_m2": {"lower grain": 1.77, "upper grain": 1.81}, "percent_of_channels_reflected": {"lower grain": 55.9, "upper grain": 57.1}, "percent_that_must_reflect_for_want_of_a_channel_at_the_same_wavevector_of_this_cell": {"lower grain": 2.0, "upper grain": 5.0}, "program's_estimate_of_the_k_sum's_error_in_the_conductance_percent": 0.8}, "LAK": {"specific_resistance_fOhm_m2": 0.884, "conductance_per_fOhm_m2": 0.6731, "perfect_crystal's_ballistic_conductance_per_fOhm_m2": {"lower grain": 1.64, "upper grain": 1.69}, "percent_of_channels_reflected": {"lower grain": 58.9, "upper grain": 60.1}, "percent_that_must_reflect_for_want_of_a_channel_at_the_same_wavevector_of_this_cell": {"lower grain": 2.0, "upper grain": 5.0}, "program's_estimate_of_the_k_sum's_error_in_the_conductance_percent": 0.7}, "PBEsol+SOC": {"specific_resistance_fOhm_m2": 0.738, "conductance_per_fOhm_m2": 0.77, "perfect_crystal's_ballistic_conductance_per_fOhm_m2": {"lower grain": 1.76, "upper grain": 1.81}, "percent_of_channels_reflected": {"lower grain": 56.2, "upper grain": 57.4}, "percent_that_must_reflect_for_want_of_a_channel_at_the_same_wavevector_of_this_cell": {"lower grain": 2.0, "upper grain": 5.0}, "program's_estimate_of_the_k_sum's_error_in_the_conductance_percent": 0.8}}, "range_across_methods_as_percent_of_their_mean": 20.3, "resistivity_that_one_such_boundary_across_a_line_every_10_nm_would_add_uOhm_cm": {"r²SCAN": 7.92, "PBEsol": 7.25, "LAK": 8.84, "PBEsol+SOC": 7.38}, "copper_calculated_likewise": {"boundary": "Σ5 (210)[001] symmetric tilt boundary", "specific_resistance_fOhm_m2": {"r²SCAN": 0.142, "PBEsol": 0.14, "LAK": 0.146}, "this_boundary's_over_that": {"r²SCAN": 5.6, "PBEsol": 5.2, "LAK": 6.1}}, "the_boundary": {"about": "In r²SCAN, for the clean boundary in the periodic bicrystal. A bond joins atoms within 3.99 Å. An atom is disturbed if its neighbours lie, as a root mean square, over a tenth of the shortest bond from their places in either grain.", "lattice_constants_A": [3.305, 3.305, 3.305], "energy_J_m2": 1.581, "excess_volume_A3_per_A2": 0.21, "repeat's_area_A2": 62.3, "the_boundary's_plane_is": "no mirror or glide plane", "disturbed_atoms_per_nm2": 27.3, "net_bonds_missing_per_nm2": 11.2, "shortest_distances_A": {"bicrystal": {"Ta–Ta": 2.64}, "bulk": {"Ta–Ta": 2.86}}}, "its_electrons": {"method": "r²SCAN", "percent_reflected_at_0.15_eV_below_the_Fermi_level_at_it_and_0.15_eV_above": [59, 58, 57], "least_and_most_Bader_charge_e": {"between_the_crystals": {"Ta": [-0.38, 0.23]}, "in_the_lower_crystal": {"Ta": -0.01}}}, "structure": {"repeat_in_the_plane_A": [[3.3048, 0.0, 0.0], [1.6524, 18.8404, 0.0]], "lower_crystal": {"fills_the_heights_below_A": 5.298, "vectors_A": [[3.3048, 0.0, 0.0], [-1.6524, 18.8404, 0.0], [1.6524, -2.3188, 0.2899]], "atoms_A": [["Ta", 0.826, 1.159, 8.052]]}, "atoms_between_A": [["Ta", 0.826, 3.187, 5.438], ["Ta", 2.479, 0.871, 5.727], ["Ta", 2.479, 17.393, 6.024], ["Ta", 4.131, 15.069, 6.31], ["Ta", 2.479, 12.745, 6.594], ["Ta", 4.131, 10.42, 6.906], ["Ta", 2.479, 8.11, 7.197], ["Ta", 0.826, 5.798, 7.485], ["Ta", 2.479, 3.477, 7.759], ["Ta", 0.826, 1.161, 8.044], ["Ta", 4.131, 17.678, 8.346], ["Ta", 2.479, 15.369, 8.619], ["Ta", 4.131, 13.041, 8.896], ["Ta", 2.479, 10.696, 9.227], ["Ta", 0.826, 8.396, 9.542], ["Ta", 2.479, 6.086, 9.811], ["Ta", 0.826, 3.774, 10.086], ["Ta", 2.479, 1.464, 10.357], ["Ta", 2.479, 17.964, 10.672], ["Ta", 4.131, 15.669, 10.943], ["Ta", 2.479, 13.329, 11.179], ["Ta", 4.131, 10.971, 11.522], ["Ta", 2.479, 8.674, 11.937], ["Ta", 0.826, 6.37, 12.108], ["Ta", 2.479, 4.081, 12.443], ["Ta", 0.826, 1.738, 12.639], ["Ta", 4.131, 18.224, 12.979], ["Ta", 2.479, 15.932, 13.357], ["Ta", 4.131, 13.635, 13.39], ["Ta", 2.479, 11.247, 13.757], ["Ta", 2.479, 6.556, 14.297], ["Ta", 0.826, 8.848, 14.461], ["Ta", 2.479, 2.041, 14.837], ["Ta", 0.826, 4.375, 14.938], ["Ta", 2.479, 18.444, 15.198], ["Ta", 2.479, 13.692, 15.521], ["Ta", 4.131, 15.969, 15.95], ["Ta", 2.479, 10.395, 16.266], ["Ta", 2.479, 7.259, 16.888], ["Ta", 0.826, 2.03, 16.969], ["Ta", 4.131, 12.483, 17.33], ["Ta", 2.479, 4.251, 17.507], ["Ta", 2.479, 17.648, 17.712], ["Ta", 0.826, 9.264, 18.127], ["Ta", 2.479, 14.616, 18.333], ["Ta", 2.479, 0.908, 18.829], ["Ta", 0.826, 6.129, 18.921], ["Ta", 2.479, 11.354, 19.311], ["Ta", 4.131, 16.563, 19.613], ["Ta", 0.826, 3.042, 19.792], ["Ta", 2.479, 8.148, 20.103], ["Ta", 4.131, 13.417, 20.441], ["Ta", 2.479, 18.635, 20.794], ["Ta", 2.479, 5.008, 20.958], ["Ta", 4.131, 10.195, 21.319], ["Ta", 2.479, 15.416, 21.607], ["Ta", 2.479, 1.857, 21.905], ["Ta", 0.826, 7.021, 22.143], ["Ta", 2.479, 12.241, 22.463], ["Ta", 4.131, 17.467, 22.799], ["Ta", 0.826, 3.86, 23.016], ["Ta", 2.479, 9.046, 23.334], ["Ta", 4.131, 14.272, 23.625], ["Ta", 0.826, 0.676, 23.93], ["Ta", 2.479, 5.875, 24.194], ["Ta", 4.131, 11.083, 24.492], ["Ta", 2.479, 16.305, 24.804], ["Ta", 2.479, 2.707, 25.068], ["Ta", 0.826, 7.901, 25.361], ["Ta", 2.479, 13.114, 25.658], ["Ta", 4.131, 18.346, 25.952], ["Ta", 0.826, 4.722, 26.235], ["Ta", 2.479, 9.935, 26.526], ["Ta", 4.131, 15.141, 26.821]], "upper_crystal": {"fills_the_heights_above_A": 26.958, "vectors_A": [[-3.3048, 0.0, 0.0], [1.6524, -18.8404, 0.0], [-1.6524, 5.2173, 0.2899]], "atoms_A": [["Ta", 5.783, 19.501, 23.914]]}}, "run_times": ["r²SCAN relaxation between two leads, in our DFT code (122 atoms): 25 s on one H100.", "r²SCAN transmission in our DFT code (178 atoms): 290 s on one H100.", "PBEsol transmission in our DFT code (178 atoms): 296 s on one H100.", "LAK transmission in our DFT code (178 atoms): 315 s on one H100.", "PBEsol+SOC transmission in our DFT code (178 atoms): 1,887 s on one H100."]}